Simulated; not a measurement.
{"formula": "Hf2Pd6Au", "space_group": "C2/m", "property": "Bader charges", "method": {"name": "r²SCAN, with Bader's analysis of the density", "program": "our DFT code", "known_error": "In our tests on over 100 crystals, our DFT code's and VASP's mean charges of an element differed by 0.01 e in the median, and by about 0.3 e at most, in perchlorates, where our DFT code's match a calculation with all the electrons."}, "notes": ["Sites are numbered by element in the order of the structure's list, and are given only where an element's atoms differ by 0.05 e or more.", "A Bader charge is not an oxidation state: in a salt it's usually smaller, and in an alloy it also counts how the atoms share the space.", "Our own script averages the atoms' charges, and gives any maximum of the density on a bond between two like atoms of a non-metal or metalloid to those atoms.", "Electrons between the atoms, as in an electride, count as an atom's unless the density has a maximum there.", "The values leave out spin–orbit coupling."], "values": {"mean_charges_e": {"Hf": 1.85, "Pd": -0.5, "Au": -0.69}, "charges_of_unlike_sites_e": {"Pd1": -0.46, "Pd2": -0.52, "Pd3": -0.52}, "mean_basin_volumes_Å3": {"Hf": 12.6, "Pd": 16.8, "Au": 19.1}}, "structure": {"cell": {"a": 9.018, "b": 4.013, "c": 8.453, "beta": 108.55}, "sites": [["Hf", "4i", 0.3246, 0, 0.7655], ["Pd", "4i", 0.0027, 0, 0.3328], ["Pd", "4i", 0.3346, 0, 0.1095], ["Pd", "4i", 0.3373, 0, 0.4459], ["Au", "2a", 0, 0, 0]], "relaxed_in": "r²SCAN", "starting_structure": "a calculated one from the Alexandria database"}, "ground_state": {"method": "r²SCAN", "program": "our DFT code", "energy_above_hull_meV_per_atom": 94, "magnetic_order": "none"}, "run_times": {"this_property": ["Our DFT code, r²SCAN single point with Bader charges (9 atoms, 576 k-points): 14 s on 16 vCPUs (Intel Xeon)."]}}